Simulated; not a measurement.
{"formula": "ZnCoP2O7", "space_group": "P2_1/c", "property": "electronic permittivity and Born charges", "method": {"name": "HSE06 perturbation theory, with the ions held, on the structure from r²SCAN+U (U = 2.3 eV on Co), in its magnetic order", "program": "dft", "known_error": "In our tests of HSE06 on 15 magnetic insulators, beside four in which it gave no value or didn't finish, the electronic permittivity was typically 6% from the measured one, and no crystal's mean error was much over 10%, except in two compounds of Eu, whose values were 20 and 51% too high."}, "notes": ["The indices and the reflectance, at normal incidence, hold well below the gap and above the vibrations, and the polarisability is by Clausius and Mossotti's relation. A single permittivity is a mean over directions, and the single index and the reflectance follow from the mean electronic permittivity. The principal indices are listed lowest first, and the birefringence is their spread.", "Tensors have x along a and y in the plane of a and b, and a Born tensor is that of the atom at its site's listed position, with a row for each direction of the field. An element's sites are numbered in the structure's order.", "The structure's stability wasn't tested in HSE06.", "The remaining notes are on the crystal's structure and ground state.", "In our tests on oxides, the gap in r²SCAN with a U missed measured ones by 0.5 eV on average, and was about as often too wide as too narrow.", "r²SCAN+U can choose the wrong magnetic order, or give one to a crystal that really has none."], "caution": "The crystal's structure or ground state is in some doubt; see the notes after the results.", "values": {"electronic_permittivity": 2.92, "refractive_index": 1.71, "principal_refractive_indices": [1.692, 1.718, 1.718], "birefringence": 0.027, "reflectance_below_the_gap": 0.069, "electronic_polarisability_Å3_per_formula_unit": 11.3, "electronic_permittivity_tensor": [[2.95, 0, 0], [0, 2.95, 0], [0, 0, 2.86]], "born_charges_e": [{"site": "Zn", "mean": 2.38, "tensor": [[2.51, 0.01, -0.14], [-0.04, 2.65, -0.06], [-0.19, 0.02, 1.99]]}, {"site": "Co", "mean": 2.41, "tensor": [[2.4, 0.04, 0.08], [-0.01, 2.46, -0.06], [0.08, 0.02, 2.36]]}, {"site": "P1", "mean": 3.83, "tensor": [[3.79, -0.17, -0.06], [0.11, 3.67, 0.07], [0.03, -0.21, 4.03]]}, {"site": "P2", "mean": 3.83, "tensor": [[4.01, 0.01, 0.12], [-0.13, 3.58, -0.29], [0.15, -0.13, 3.89]]}, {"site": "O1", "mean": -1.77, "tensor": [[-1.38, -0.25, 0], [-0.24, -1.95, 0.62], [0.02, 0.67, -1.99]]}, {"site": "O2", "mean": -1.77, "tensor": [[-1.45, 0.45, 0.01], [0.45, -2.22, -0.48], [0.03, -0.6, -1.63]]}, {"site": "O3", "mean": -1.78, "tensor": [[-2.3, -0.16, 0.68], [-0.09, -1.49, -0.09], [0.68, -0.09, -1.55]]}, {"site": "O4", "mean": -1.9, "tensor": [[-1.93, 0, -1.25], [0.01, -1.09, -0.03], [-1.21, -0.05, -2.69]]}, {"site": "O5", "mean": -1.81, "tensor": [[-2.68, 0.02, 0.46], [0.07, -1.48, -0.17], [0.31, -0.15, -1.28]]}, {"site": "O6", "mean": -1.64, "tensor": [[-1.54, -0.6, 0.14], [-0.61, -2.22, 0.2], [0.14, 0.26, -1.16]]}, {"site": "O7", "mean": -1.77, "tensor": [[-1.43, -0.3, -0.04], [-0.29, -1.91, 0.66], [-0.03, 0.77, -1.96]]}]}, "structure": {"cell": {"a": 6.991, "b": 8.36, "c": 9.011, "beta": 113.16}, "sites": [["Zn", "4e", 0.1947, 0.058, 0.3161], ["Co", "4e", 0.2685, 0.0737, 0.8926], ["P", "4e", 0.0321, 0.7236, 0.9681], ["P", "4e", 0.4385, 0.7318, 0.258], ["O", "4e", 0.0179, 0.0899, 0.6566], ["O", "4e", 0.0543, 0.6135, 0.3997], ["O", "4e", 0.1237, 0.2317, 0.4515], ["O", "4e", 0.2493, 0.6692, 0.0999], ["O", "4e", 0.3803, 0.2398, 0.2965], ["O", "4e", 0.385, 0.61, 0.8097], ["O", "4e", 0.474, 0.5985, 0.3818]], "relaxed_in": "r²SCAN+U (U = 2.3 eV on Co)", "starting_structure": "a calculated one from the Materials Project"}, "ground_state": {"method": "r²SCAN+U", "program": "dft", "energy_above_hull_meV_per_atom": 0, "magnetic_order": "antiferromagnetic"}, "notes_on_the_results": {"notes": ["The remaining notes are on the crystal's structure and ground state.", "Learned potentials relaxed some other structures of this formula and put them higher, and DFT didn't calculate them, so one may still be lower."]}, "run_times": {"this_property": ["HSE06 single point (44 atoms, 6 k-points, spin-polarised): 7.7 min on 16 vCPUs (AMD EPYC).", "HSE06 DFPT permittivity and Born charges with their ground state (44 atoms, 6 k-points, spin-polarised): 33 min on 32 vCPUs (AMD EPYC).", "Together these used 20 vCPU-hours."]}}